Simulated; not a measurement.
{"formula": "MgSb2Te4", "space_group": "R-3m", "property": "Mössbauer parameters", "of": {"nucleus": "121Sb"}, "method": {"name": "r²SCAN+rVV10", "program": "dft", "known_error": "In our tests its isomer shifts missed 16 measured ones by 0.5 mm/s on average, and its quadrupole couplings missed 83 measured ones of various elements, three of them Sb's, by 10% in the median."}, "notes": ["The parameters are for atoms at rest. Velocities are for the γ ray of 37.13 keV. The coupling is eQVzz, for the ground level's tabulated quadrupole moment Q of −543 mb (Stone, IAEA, INDC(NDS)-0833, 2021).", "The isomer shift is against InSb, from the density at the nucleus by a straight line that is fitted to the measured shifts of 16 sites. In our tests that line put InSb itself at +0.47 mm/s, and not at zero. How well it ranks similar crystals hasn't been tested.", "Spin–orbit coupling is left out, which can move the gradients at and beside Sb and Te. In our tests it moved some heavy elements' by next to nothing, and Bi's in Bi₂Se₃ by over half.", "The remaining notes are on the crystal's structure and ground state.", "The ground state's two gaps alone don't show whether spin–orbit coupling has inverted the bands.", "Without spin–orbit coupling, a narrow gap in r²SCAN+rVV10 of a compound of Sb, Te, Hg or Tl can be too wide as well as too narrow.", "With spin–orbit coupling a gap in r²SCAN+rVV10 is usually too narrow, unless the bands are inverted, so it needn't be nearer the real one than the gap without."], "structure": {"cell": {"a": 4.28, "c": 41.26}, "sites": [["Mg", "3a", 0, 0, 0], ["Sb", "6c", 0, 0, 0.4224], ["Te", "6c", 0, 0, 0.1295], ["Te", "6c", 0, 0, 0.2936]], "relaxed_in": "r²SCAN+rVV10", "starting_structure": "a calculated one from the Alexandria database"}, "values": {"sites": {"Sb": {"isomer_shift_mm_per_s": -6.49, "quadrupole_coupling_mm_per_s": -0.23, "Vzz_1e21_V_per_m2": 0.53, "asymmetry": 0, "Vzz_axis": "along c"}}}, "ground_state": {"method": "r²SCAN+rVV10", "program": "dft", "energy_above_hull_meV_per_atom": 14, "magnetic_order": "none"}, "notes_on_the_results": {"notes": ["By Löwdin's projections, Sb's valence shell holds 1.94 s and 2.70 p electrons, of which the p orbital along the axis of Vzz holds 0.90 electrons, and the two across it 0.90 each on average. These counts move charge from anions to cations, so they compare only between sites with like neighbours, and to about 0.03 electron. In our tests an imbalance of under 0.2 electron followed the gradient poorly. In a few test crystals an s electron was worth about −19 mm/s of shift, and a p electron +1."]}, "run_times": {"this_property": ["r²SCAN+rVV10 single point with electric field gradients (7 atoms, 196 k-points): 14 s on 4 vCPUs (AMD EPYC).", "r²SCAN+rVV10 single point (7 atoms, 196 k-points): 14 s on 4 vCPUs (AMD EPYC).", "Together these used 1.9 vCPU-minutes."]}}